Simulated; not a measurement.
{"formula": "HgHF3", "space_group": "P2_1/c", "property": "relaxed structure and formation energy", "method": {"name": "r²SCAN", "program": "our DFT code", "known_error": "On oxides and halides in our tests, it missed measured formation enthalpies by 0.07 eV per atom and volumes by 1% on average. Its competing phases and elements may have used any of our builds. Put on one zero, their energies agreed within 0.13 meV per atom in nine of ten, but about one magnetic run in fifty ended in another state."}, "notes": ["The values with spin–orbit coupling rest on a further run, with no atom moved. All the others leave it out. In our tests on six compounds, our DFT code and VASP differed by 0.01 eV per atom on average in the coupling's effect on the formation energy.", "The hull is built from a list of measured and predicted phases of these elements, in the same method. Most of those were relaxed by a learned potential and then loosely by DFT, which in a few left the potential's cell as it was.", "The formation energy leaves out zero-point energy, which matters with so much hydrogen.", "A label such as F1 counts that element's sites, in the structure's order.", "The formation energy is relative to solid Hg, H₂ molecules and F₂ molecules.", "Our list of phases has no other structure of this formula, so none was compared.", "The gap of a halide in r²SCAN is typically 25 to 35% too narrow, by our tests.", "With spin–orbit coupling a gap in r²SCAN is usually too narrow, so it needn't be nearer the real one than the gap without."], "values": {"formation_energy_eV_per_atom": -1.605, "energy_above_hull_meV_per_atom": 23, "cohesive_energy_eV_per_atom": 2.69, "band_gap_eV": 2.2, "gap_is_direct": false, "least_direct_gap_eV": 2.25, "density_g_per_cm3": 6.94, "volume_Å3_per_atom": 12.37, "magnetic_order": "none", "formation_energy_with_spin_orbit_eV_per_atom": -1.592, "band_gap_with_spin_orbit_eV": 1.99, "least_direct_gap_with_spin_orbit_eV": 2.01, "dimensions_of_bonding": 3, "is_polar": false, "nearest_neighbours_Å": {"H–F": 1.05, "Hg–F": 2.26}, "neighbours": {"Hg": "7 F at 2.26 to 2.60 Å [1 more F at 3.05 Å]", "H": "2 F at 1.05 and 1.25 Å (176° apart)", "F1": "3 Hg (1 at 2.26, 1 at 2.28 and 1 at 2.37 Å)", "F2": "1 H at 1.25 Å and 2 Hg at 2.31 and 2.35 Å (Hg–F–Hg 102°)", "F3": "1 H at 1.05 Å and 2 Hg at 2.47 and 2.60 Å (Hg–F–Hg 134°)"}, "shortest_distances_of_other_pairs_Å": {"Hg–Hg": 3.63}, "lowest_mixture_of_other_formulas": [{"formula": "Hg(HF2)2", "space_group": "Fddd", "share_of_atoms": 0.7, "formation_energy_eV_per_atom": -1.634, "structure_is_by_analogy": true}, {"formula": "HgF2", "space_group": "Fm-3m", "share_of_atoms": 0.3, "formation_energy_eV_per_atom": -1.614, "structure_is_from": "the Materials Project"}], "energy_above_that_mixture_meV_per_atom": 23}, "structure": {"cell": {"a": 5.149, "b": 6.258, "c": 8.318, "beta": 112.64}, "sites": [["Hg", "4e", 0.1434, 0.1472, 0.2091], ["H", "4e", 0.2961, 0.5583, 0.0784], ["F", "4e", 0.1273, 0.1535, 0.9341], ["F", "4e", 0.2263, 0.6098, 0.9228], ["F", "4e", 0.3679, 0.5207, 0.2117]], "relaxed_in": "r²SCAN", "before_relaxation": {"source": "a calculated one from the Alexandria database", "space_group": "P2_1/c", "cell": {"a": 5.61, "b": 6.145, "c": 8.473, "beta": 113.17}, "sites": [["Hg", "4e", 0.1659, 0.155, 0.2066], ["H", "4e", 0.3003, 0.5615, 0.0677], ["F", "4e", 0.1308, 0.1395, 0.9265], ["F", "4e", 0.2102, 0.6135, 0.9215], ["F", "4e", 0.393, 0.5129, 0.2054]]}}, "notes_on_the_results": {"notes": ["DFT reaches this structure both by itself and after a learned potential has taken the relaxation's first steps. No distortion of lower symmetry was looked for, except any that an order of spins or orbitals brings, so the crystal may be unstable against one.", "Through its 7 F, Hg shares edges with 3 Hg, and corners with 4 Hg.", "No moments survive from a start with parallel spins.", "The band gap is indirect, from a point near k = (0.33, 0, −0.08) to Γ. The least direct gap lies at Γ. Here k is in the reciprocal axes of the conventional cell."]}, "run_times": {"relaxation_and_ground_state": ["The learned potential PET-MAD, first guess at the structure, which DFT may not use (20 atoms): 13 s on 4 vCPUs (Intel Xeon).", "Our DFT code, r²SCAN single point, 3 runs (20 atoms): from 9 s (24 k-points) to 14 s (36 k-points, spin-polarised) on 4 vCPUs, summing to 35 s.", "Our DFT code, r²SCAN relaxation, 3 runs (20 atoms): from 6 s (24 k-points, 11 steps) to 19 s (36 k-points, 11 steps) on 16 vCPUs, summing to 40 s.", "Our DFT code, r²SCAN relaxation (20 atoms, 24 k-points, 2 steps): 7 s on 4 vCPUs (Intel Xeon).", "Our DFT code, r²SCAN single point with band energies (20 atoms, 40 k-points, bands at 104 k-points): 6 s on 16 vCPUs (AMD EPYC).", "Our DFT code, r²SCAN single point with band energies, 2 runs (20 atoms, 40 k-points): 6 s (bands at 10 k-points) and 10 s (bands at 15 k-points) on 4 vCPUs (AMD EPYC).", "Our DFT code, r²SCAN+SOC single point with band energies, 2 runs (20 atoms, 24 k-points): 6 s (bands at 15 k-points) and 13 s (with a search for the band edges over many further k-points) on 16 vCPUs (AMD EPYC).", "Together these used 22 vCPU-minutes."]}}